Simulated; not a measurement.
{"formula": "CsPb2InBr8", "space_group": "P-1", "property": "electric field gradients and quadrupole couplings", "method": {"name": "r²SCAN+rVV10", "program": "dft", "known_error": "In our tests on 74 crystals, 83 quadrupole couplings of various elements lay typically 10% from the measured ones, and within 25% four times in five, though small ones can be far off."}, "notes": ["The gradients are for atoms at rest. Vzz is the tensor's principal value of largest size. A coupling is the size of eQVzz/h, for the isotope's tabulated quadrupole moment Q (Stone, IAEA, INDC(NDS)-0833, 2021). A site's number counts its element's sites in the structure's order.", "Spin–orbit coupling is left out, which can move the gradients at and beside Pb and In. In our tests it moved some heavy elements' by next to nothing, and Bi's in Bi₂Se₃ by over half.", "We haven't compared a gradient at Pb with measurement, so the known error doesn't cover it.", "The remaining notes are on the crystal's structure and ground state.", "Without spin–orbit coupling, the gap in r²SCAN+rVV10 of a halide of Tl or Pb is typically about 10% too narrow."], "caution": "Some of these results are doubtful; see the notes after them.", "structure": {"cell": {"a": 6.919, "b": 7.344, "c": 8.505, "alpha": 91.05, "beta": 73.12, "gamma": 91.56}, "sites": [["Cs", "1a", 0, 0, 0], ["Pb", "2i", 0.4785, 0.4526, 0.2638], ["In", "1f", 0.5, 0, 0.5], ["Br", "2i", 0.2094, 0.7411, 0.5904], ["Br", "2i", 0.2246, 0.548, 0.0515], ["Br", "2i", 0.2357, 0.2564, 0.6368], ["Br", "2i", 0.4132, 0.051, 0.2145]], "relaxed_in": "r²SCAN+rVV10", "starting_structure": "a calculated one from the Alexandria database"}, "values": {"sites": {"Cs": {"Vzz_1e21_V_per_m2": -3.68, "asymmetry": 0.77, "isotope": "133Cs", "quadrupole_coupling_size_MHz": 0.305, "highest_NQR_line_MHz": 0.061}, "Pb": {"Vzz_1e21_V_per_m2": -10.3, "asymmetry": 0.62}, "In": {"Vzz_1e21_V_per_m2": 1.94, "asymmetry": 0.48, "isotope": "115In", "quadrupole_coupling_size_MHz": 36.2, "highest_NQR_line_MHz": 5.93}, "Br1": {"Vzz_1e21_V_per_m2": 18.1, "asymmetry": 0.37, "Vzz_axis": "towards a neighbouring In", "isotope": "79Br", "quadrupole_coupling_size_MHz": 135, "highest_NQR_line_MHz": 68.9}, "Br2": {"Vzz_1e21_V_per_m2": 14.8, "asymmetry": 0.89, "Vzz_axis": "at 23° to its shortest bond (to Pb)", "isotope": "79Br", "quadrupole_coupling_size_MHz": 111, "highest_NQR_line_MHz": 62.2}, "Br3": {"Vzz_1e21_V_per_m2": 18.3, "asymmetry": 0.35, "Vzz_axis": "towards a neighbouring In", "isotope": "79Br", "quadrupole_coupling_size_MHz": 137, "highest_NQR_line_MHz": 69.8}, "Br4": {"Vzz_1e21_V_per_m2": -19.2, "asymmetry": 0.75, "Vzz_axis": "at 88° to its shortest bond (to In)", "isotope": "79Br", "quadrupole_coupling_size_MHz": 143, "highest_NQR_line_MHz": 78.0}}}, "ground_state": {"method": "r²SCAN+rVV10", "program": "dft", "energy_above_hull_meV_per_atom": 27, "magnetic_order": "none"}, "notes_on_the_results": {"notes": ["By Löwdin's projections, Br1's p orbital along the axis of Vzz holds 1.68 electrons, and the two across it 1.84 each on average; Br3's p orbital along the axis of Vzz holds 1.67 electrons, and the two across it 1.84 each on average; Br4's p orbital along the axis of Vzz holds 1.90 electrons, and the two across it 1.72 each on average. These counts move charge from anions to cations, so they compare only between sites with like neighbours, and to about 0.03 electron. In our tests an imbalance of under 0.2 electron followed the gradient poorly.", "Where the asymmetry is near 1, Vzz's sign and axis say little."]}, "run_times": {"this_property": ["r²SCAN+rVV10 single point with electric field gradients (12 atoms, 96 k-points): 16 s on 16 vCPUs (Intel Xeon).", "r²SCAN+rVV10 single point (12 atoms, 96 k-points): 28 s on 16 vCPUs (Intel Xeon).", "Together these used 12 vCPU-minutes."]}}